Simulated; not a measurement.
{"material": "amorphous SiO₂/largely crystalline HfO₂ with an oxide layer of 75% Ti and 25% Bi", "family": "dipole layers between amorphous silica and largely crystalline hafnia", "design": {"dopant": "Ti", "codopant": "Bi", "share": 25}, "added_cations_1e14_per_cm2": {"Bi": 1.81, "Ti": 5.44}, "method": "Learned potentials made this structure. NEP89 quenched the two films, and PET-MAD relaxed them, and then, with every mass set to 25 u, melted the middle of the stack at 5000 K, held it at 3200 K for 4.5 ps, cooled it to 1400 K in 9 ps and then to 100 K, and relaxed it. r²SCAN at 500 eV (PAW, Γ point, dipole correction) then relaxed it for up to 12 steps, towards 0.12 eV/Å. Atoms tagged 0 stayed where the potentials put them, and those tagged 2 moved as one body. The undoped stacks' and crystalline oxides' values were calculated beforehand in the DFT code, with the same PAW files. A threshold shift is the vacuum step of a blank, which is the same stack with a layer of HfO₂, less this stack's.", "check_against_measurements": "This method missed its check: for six elements, differences between mean shifts were 0.32 V off, where 0.25 was allowed and predicting no change gives 0.44. That supports a large change's direction, and not its size. The other quantities are unchecked. No measured shift was compared for Bi. Measured with Ti alone, in other stacks: about +0.25 V for 1 nm of its oxide (Maeng et al., Applied Physics Letters 96, 082905, 2010).", "limits": "There is no silicon channel, gate metal or fixed charge, and the layer was put at the interface by hand. The potentials have no explicit long-range electrostatics. PET-MAD's energies favour large dipoles more than r²SCAN's do, so it probably exaggerates differences between layers. The slab's free faces can set its gap. The melt's height is fixed by an assumed volume for each oxide, which the added thickness mostly repeats.", "note": "This is one small glass. Its step scatters from glass to glass by 0.6 to 1.2 V, depending on the layer, so only the mean of many is a prediction. A state's shares are as the DFT code divides it among the atoms, and another division would give other shares.", "zero_of_the_shifts": "The blank only adds HfO₂ to HfO₂, which should shift nothing, yet its vacuum step lies 0.26 ± 0.05 V from that of the stack with no layer, for an unknown cause. So the zero of these shifts is unsure by about that much, and those from the blank were mostly more negative than the measured ones.", "threshold_shift_of_all_cells_V": {"mean": -0.28, "standard_error": 0.057, "cells": 126, "mean_from_the_stack_with_no_layer": -0.018}, "r2SCAN": {"vacuum_step_hafnia_less_silica_eV": -1.121, "slab_gap_eV": 3.23, "highest_filled_state_shares": {"O": 0.88, "Si": 0.0, "Hf": 0.03, "Bi": 0.07, "Ti": 0.01}, "lowest_empty_state_shares": {"O": 0.17, "Si": 0.0, "Hf": 0.01, "Bi": 0.0, "Ti": 0.82}, "threshold_shift_V": -0.472, "largest_force_left_eV_per_angstrom": 0.319, "dopants": {"Bi": {"effective_coordination_number": 4.1, "oxygen_bond_angstrom": 2.219, "share_of_its_oxygens_on_Si": 0.25, "share_of_its_oxygens_on_Hf": 0.62}, "Ti": {"effective_coordination_number": 4.33, "oxygen_bond_angstrom": 1.871, "share_of_its_oxygens_on_Si": 0.25, "share_of_its_oxygens_on_Hf": 0.45}}, "Si_O_Si_bridges": 45, "oxygens_on_one_Si": 6, "O_O_bonds": 0}, "structure_from_the_learned_potentials": {"cell_angstrom": [10.5, 10.5, 29.0], "elements": "O O O Si O O Si O O Si Si Si O O Si Si O Si O Si O Si Si Si O O Si O Si O O O Si Si O O Si O O Si O O Si O O O O O O O O O O Si O Si Si O O Si O O O O O O O O Si O O O O O O O Hf Hf Hf Hf Hf Hf O Hf O Hf O O O O Hf O Hf O O O Hf O O Hf O O O O O O Hf Hf O O O O Hf Hf O O O O O O O O O O Hf O O O O O Hf Hf Hf Hf O Hf O Hf O O O O O Hf Bi O O O O O O O O Ti Ti O O Ti Bi Ti O O O Ti O Ti O", "tags": "10010000100000111011110111110010001010000100001011110011000110000111010121122221211111121222112222112211111121212121211121222121221122221212122111111111111111111111111", "positions_angstrom": [[0.188, 1.4, 12.676], [1.394, 6.51, 7.526], [8.62, 4.161, 5.269], [0.403, 6.277, 11.043], [8.257, 10.079, 8.809], [5.277, 7.773, 5.741], [3.845, 8.242, 6.309], [9.301, 0.424, 6.707], [5.21, 8.493, 10.161], [4.896, 7.31, 9.019], [1.675, 0.043, 8.894], [8.517, 4.153, 8.397], [9.757, 8.275, 7.44], [2.667, 0.768, 7.858], [8.446, 9.854, 10.428], [7.025, 2.062, 11.108], [4.238, 3.286, 14.64], [6.628, 7.547, 6.595], [4.312, 6.1, 9.956], [4.234, 1.473, 11.529], [4.065, 2.008, 10.002], [8.548, 7.354, 12.23], [4.367, 3.67, 6.312], [4.822, 8.894, 11.71], [9.956, 9.994, 10.932], [10.213, 4.804, 11.217], [8.594, 4.63, 11.245], [1.095, 9.558, 13.034], [2.022, 5.938, 6.144], [6.277, 7.185, 8.162], [8.006, 8.404, 11.087], [3.202, 4.806, 6.177], [3.911, 0.792, 6.847], [8.727, 9.536, 7.358], [6.537, 2.544, 9.626], [3.847, 7.892, 7.913], [0.697, 0.066, 11.809], [3.892, 2.138, 5.889], [4.679, 3.568, 7.901], [0.535, 7.675, 8.247], [0.061, 2.708, 6.438], [8.091, 3.152, 11.659], [7.195, 4.681, 5.939], [7.486, 8.92, 6.527], [1.434, 8.998, 8.491], [0.747, 5.16, 5.427], [8.464, 0.282, 13.909], [3.81, 9.864, 6.066], [0.054, 7.004, 9.636], [7.584, 0.555, 11.069], [5.867, 9.094, 12.939], [3.182, 2.277, 12.447], [7.202, 4.192, 7.477], [10.064, 4.243, 6.088], [7.924, 5.853, 12.075], [3.568, 6.153, 11.437], [5.148, 2.332, 8.83], [7.341, 6.294, 5.878], [0.371, 0.977, 8.693], [3.309, 3.657, 13.304], [1.812, 0.182, 10.56], [2.702, 7.331, 5.554], [9.688, 4.899, 7.54], [8.979, 2.593, 8.514], [5.714, 4.137, 5.461], [1.978, 6.126, 11.202], [3.948, 4.884, 12.392], [8.135, 4.912, 9.73], [9.943, 1.676, 7.562], [3.922, 7.578, 12.164], [5.21, 1.019, 7.843], [4.132, 10.364, 11.647], [10.041, 0.944, 23.731], [10.049, 9.698, 20.147], [8.543, 10.065, 18.082], [1.292, 3.337, 21.715], [3.045, 4.754, 22.196], [1.292, 2.092, 23.303], [8.298, 7.336, 23.306], [10.088, 5.915, 18.503], [6.544, 4.756, 22.196], [8.272, 3.121, 19.536], [10.07, 8.058, 15.453], [8.39, 8.588, 19.554], [6.51, 7.293, 19.369], [3.026, 0.633, 18.464], [9.966, 7.223, 19.964], [8.303, 8.586, 21.724], [8.13, 7.815, 13.729], [1.294, 5.865, 21.916], [10.045, 10.001, 22.209], [1.296, 8.586, 21.723], [1.287, 3.153, 19.606], [1.215, 7.13, 18.135], [10.048, 8.633, 23.686], [3.043, 8.635, 23.679], [8.293, 2.09, 23.301], [3.042, 3.387, 23.671], [4.774, 4.89, 18.264], [6.587, 5.762, 18.062], [10.042, 3.386, 23.676], [4.793, 0.616, 21.912], [8.632, 7.272, 17.794], [6.628, 3.827, 16.463], [6.627, 9.758, 19.966], [1.227, 4.597, 18.106], [4.815, 8.523, 19.508], [2.942, 5.974, 18.441], [4.795, 5.869, 21.908], [4.825, 10.126, 18.144], [6.541, 3.386, 23.667], [2.984, 4.532, 20.028], [3.042, 10.003, 22.205], [6.76, 0.515, 17.995], [3.048, 6.192, 23.724], [6.573, 4.43, 20.043], [8.296, 0.613, 21.917], [10.076, 4.492, 20.071], [10.266, 2.715, 16.124], [10.056, 2.005, 19.473], [3.043, 0.946, 23.727], [2.434, 8.718, 15.526], [1.291, 0.614, 21.918], [4.791, 3.342, 21.713], [6.543, 10.004, 22.204], [6.459, 1.988, 19.364], [6.545, 6.192, 23.724], [3.095, 7.341, 19.903], [8.299, 3.337, 21.715], [8.296, 5.866, 21.912], [10.209, 0.995, 17.599], [4.785, 3.299, 19.559], [4.792, 2.092, 23.297], [4.796, 7.339, 23.302], [10.044, 6.191, 23.728], [10.045, 4.752, 22.201], [6.662, 6.493, 16.237], [1.295, 7.338, 23.307], [3.102, 2.006, 19.904], [6.546, 8.634, 23.676], [3.038, 9.811, 20.044], [4.794, 8.591, 21.72], [6.541, 0.946, 23.725], [1.232, 8.55, 19.615], [4.057, 7.353, 15.618], [9.144, 5.431, 15.858], [4.314, 7.469, 17.721], [8.328, 2.05, 17.599], [0.137, 0.327, 15.554], [1.864, 4.064, 13.894], [4.27, 2.342, 17.596], [8.464, 2.927, 14.454], [8.379, 4.646, 18.184], [5.322, 2.668, 16.069], [7.254, 9.435, 14.139], [10.166, 7.204, 12.158], [5.71, 1.972, 12.051], [0.833, 9.179, 14.862], [1.955, 3.69, 16.016], [9.71, 1.537, 14.251], [2.894, 5.715, 16.3], [1.545, 1.968, 17.874], [7.212, 8.967, 15.809], [8.393, 7.218, 15.887], [6.148, 1.102, 16.097], [8.562, 3.674, 16.086], [1.265, 10.027, 18.156]]}, "structure_after_r2SCAN": {"cell_angstrom": [10.5, 10.5, 29.0], "elements": "O O O Si O O Si O O Si Si Si O O Si Si O Si O Si O Si Si Si O O Si O Si O O O Si Si O O Si O O Si O O Si O O O O O O O O O O Si O Si Si O O Si O O O O O O O O Si O O O O O O O Hf Hf Hf Hf Hf Hf O Hf O Hf O O O O Hf O Hf O O O Hf O O Hf O O O O O O Hf Hf O O O O Hf Hf O O O O O O O O O O Hf O O O O O Hf Hf Hf Hf O Hf O Hf O O O O O Hf Bi O O O O O O O O Ti Ti O O Ti Bi Ti O O O Ti O Ti O", "tags": "10010000100000111011110111110010001010000100001011110011000110000111010121122221211111121222112222112211111121212121211121222121221122221212122111111111111111111111111", "positions_angstrom": [[0.316, 1.374, 12.464], [1.394, 6.51, 7.526], [8.62, 4.161, 5.269], [0.369, 6.328, 11.062], [8.257, 10.079, 8.809], [5.277, 7.773, 5.741], [3.845, 8.242, 6.309], [9.301, 0.424, 6.707], [5.258, 8.438, 10.182], [4.896, 7.31, 9.019], [1.675, 0.043, 8.894], [8.517, 4.153, 8.397], [9.757, 8.275, 7.44], [2.667, 0.768, 7.858], [8.51, 9.912, 10.416], [7.041, 2.107, 11.089], [4.35, 3.334, 14.284], [6.628, 7.547, 6.595], [4.245, 6.093, 9.853], [4.257, 1.374, 11.467], [4.073, 1.965, 9.974], [8.531, 7.493, 12.245], [4.367, 3.67, 6.312], [4.874, 8.831, 11.729], [10.055, 9.926, 10.834], [10.155, 4.873, 11.272], [8.531, 4.744, 11.25], [1.303, 9.499, 12.843], [2.022, 5.938, 6.144], [6.277, 7.185, 8.162], [7.982, 8.514, 11.094], [3.202, 4.806, 6.177], [3.911, 0.792, 6.847], [8.727, 9.536, 7.358], [6.54, 2.553, 9.607], [3.847, 7.892, 7.913], [0.801, 0.014, 11.688], [3.892, 2.138, 5.889], [4.679, 3.568, 7.901], [0.535, 7.675, 8.247], [0.061, 2.708, 6.438], [7.973, 3.292, 11.657], [7.195, 4.681, 5.939], [7.486, 8.92, 6.527], [1.434, 8.998, 8.491], [0.747, 5.16, 5.427], [8.635, 0.235, 13.897], [3.81, 9.864, 6.066], [0.043, 7.004, 9.629], [7.766, 0.677, 11.075], [5.859, 9.062, 13.004], [3.163, 2.164, 12.334], [7.202, 4.192, 7.477], [10.064, 4.243, 6.088], [7.881, 5.995, 12.066], [3.544, 6.134, 11.329], [5.148, 2.332, 8.83], [7.341, 6.294, 5.878], [0.371, 0.977, 8.693], [3.341, 3.625, 13.005], [1.925, 0.183, 10.498], [2.702, 7.331, 5.554], [9.688, 4.899, 7.54], [8.979, 2.593, 8.514], [5.714, 4.137, 5.461], [1.95, 6.178, 11.218], [4.01, 4.791, 12.087], [8.14, 4.964, 9.705], [9.943, 1.676, 7.562], [3.974, 7.492, 12.143], [5.21, 1.019, 7.843], [4.163, 10.279, 11.615], [10.378, 0.984, 23.176], [10.406, 9.758, 19.578], [8.915, 10.039, 17.574], [1.628, 3.377, 21.16], [3.381, 4.794, 21.642], [1.628, 2.131, 22.748], [8.634, 7.376, 22.751], [10.398, 5.896, 17.968], [6.88, 4.795, 21.641], [8.501, 3.082, 19.016], [10.436, 8.038, 15.148], [8.732, 8.582, 19.037], [6.856, 7.292, 18.985], [3.354, 0.611, 17.938], [10.316, 7.256, 19.42], [8.64, 8.625, 21.169], [8.166, 8.006, 13.738], [1.63, 5.904, 21.361], [10.381, 10.04, 21.654], [1.632, 8.626, 21.168], [1.601, 3.161, 19.098], [1.55, 7.081, 17.628], [10.384, 8.672, 23.131], [3.38, 8.674, 23.124], [8.63, 2.129, 22.746], [3.378, 3.427, 23.116], [5.078, 4.784, 17.717], [6.817, 5.825, 17.643], [10.379, 3.425, 23.122], [5.129, 0.656, 21.358], [8.891, 7.238, 17.353], [6.875, 3.693, 15.928], [6.967, 9.785, 19.366], [1.539, 4.578, 17.586], [5.164, 8.531, 18.98], [3.297, 5.958, 17.918], [5.132, 5.908, 21.353], [5.11, 10.086, 17.602], [6.877, 3.425, 23.112], [3.288, 4.55, 19.485], [3.378, 10.042, 21.65], [7.078, 0.373, 17.357], [3.385, 6.231, 23.17], [6.878, 4.452, 19.499], [8.632, 0.652, 21.362], [10.413, 4.536, 19.53], [10.517, 2.676, 15.76], [10.318, 2.058, 18.969], [3.379, 0.986, 23.172], [2.907, 8.692, 15.151], [1.627, 0.654, 21.363], [5.127, 3.382, 21.158], [6.879, 10.043, 21.65], [6.745, 1.961, 18.806], [6.881, 6.232, 23.169], [3.44, 7.374, 19.324], [8.635, 3.377, 21.16], [8.632, 5.905, 21.358], [10.511, 0.91, 17.23], [5.114, 3.232, 19.018], [5.128, 2.132, 22.742], [5.133, 7.378, 22.748], [10.38, 6.23, 23.174], [10.381, 4.792, 21.646], [7.09, 6.373, 15.727], [1.631, 7.377, 22.752], [3.445, 2.013, 19.376], [6.882, 8.674, 23.122], [3.368, 9.83, 19.516], [5.131, 8.63, 21.166], [6.877, 0.985, 23.17], [1.566, 8.527, 19.071], [4.468, 7.274, 15.102], [9.653, 5.408, 15.541], [4.894, 7.291, 17.246], [8.559, 1.968, 17.045], [0.5, 0.323, 15.23], [1.912, 4.097, 13.558], [4.618, 2.219, 17.036], [8.73, 2.933, 14.1], [8.629, 4.594, 17.668], [5.584, 2.57, 15.489], [7.167, 9.714, 14.256], [10.144, 7.291, 12.15], [5.724, 1.886, 12.011], [1.217, 9.157, 14.664], [2.189, 3.665, 15.635], [9.915, 1.503, 14.043], [3.217, 5.703, 15.808], [1.845, 1.934, 17.432], [7.161, 9.151, 15.9], [8.798, 7.051, 15.456], [6.384, 0.952, 15.328], [8.826, 3.634, 15.742], [1.624, 9.962, 17.591]]}, "run_times": ["melt and quench of 2 cells with the learned potential PET-MAD, 64 runs (167 atoms): 2,158 to 6,281 s each on 4 vCPUs (AMD EPYC, Intel Xeon).", "r²SCAN relaxation, 128 runs (167 atoms): 103 to 1,185 s each on 16 vCPUs (AMD EPYC, Intel Xeon).", "HSE06 single point, 4 runs (167 atoms): 488 to 725 s each on 16 vCPUs (AMD EPYC, Intel Xeon)."]}